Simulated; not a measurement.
{"formula": "SrW2O6", "space_group": "C2/m", "property": "magnetic ground state among collinear orders", "method": {"name": "r²SCAN+U (U = 3 eV on W)", "program": "dft", "known_error": "On oxides and halides with a U in our tests, it told rightly whether a magnet has a net moment or is an antiferromagnet in 158 of 184, missed measured ordered moments by 0.3 μB on average, and gave an order to 10 of 11 that really have none."}, "notes": ["The moments are spins alone, and a site's is that within a sphere whose radius is about 0.4 of its atom's shortest bond. That holds only a third to three quarters of a 4d or 5d ion's spin.", "A label such as O1 counts that element's sites, in the structure's order.", "The values with spin–orbit coupling rest on a further run, with no atom moved and the spins started along c. All the others leave it out.", "The gap in r²SCAN+U may be too narrow, but a U on Mo or W can also open a gap in a crystal that is really a metal.", "The magnetic orders were compared without spin–orbit coupling, which is strong on W, and can change which is lowest.", "A U can give moments to a compound with one d electron that really has none, as it does the metal SrVO₃, and VO₂, whose ions really pair."], "caution": "Some of these results are doubtful; see the notes after them.", "structure": {"cell": {"a": 5.12, "b": 9.611, "c": 5.268, "beta": 92.08}, "sites": [["Sr", "2a", 0, 0, 0], ["W", "4h", 0, 0.3416, 0.5], ["O", "4i", 0.3827, 0, 0.7074], ["O", "8j", 0.1911, 0.1863, 0.2993]], "relaxed_in": "r²SCAN+U (U = 3 eV on W)", "starting_structure": "a calculated one from the Alexandria database"}, "values": {"magnetic_order": "ferromagnetic", "kind_of_order_is_decided_in_this_method": false, "net_moment_μB_per_formula_unit": 2.0, "magnetisation_T": 0.18, "site_moments_μB": {"W": 0.45, "O1": 0.05}, "with_spin_orbit": {"sizes_of_spin_moments_μB": {"W": 0.44}, "net_spin_moment_μB_per_formula_unit": 1.96}, "without_it_on_the_same_k_points": {"sizes_of_spin_moments_μB": {"W": 0.45}, "net_spin_moment_μB_per_formula_unit": 2.0}, "list_of_orders": [{"order": "spins opposed in none of the W–W pairs at 3.05 Å, none at 3.11 Å and all at 5.27 Å", "energy_meV_per_magnetic_atom": -0.1}, {"order": "parallel spins", "energy_meV_per_magnetic_atom": 0}, {"order": "spins opposed in none of the W–W pairs at 3.05 Å, half at 3.11 Å and half at 5.27 Å", "energy_meV_per_magnetic_atom": 9.5}, {"order": "spins opposed in none of the W–W pairs at 3.05 Å, half at 3.11 Å and none at 5.27 Å", "energy_meV_per_magnetic_atom": 9.5}, {"order": "spins opposed in all of the W–W pairs at 3.05 Å, none at 3.11 Å and none at 5.27 Å", "energy_meV_per_magnetic_atom": 19.9}]}, "ground_state": {"method": "r²SCAN+U", "program": "dft", "energy_above_hull_meV_per_atom": 80}, "notes_on_the_results": {"notes": ["A second start reached a lower form with another magnetic state, so the kind of order isn't decided.", "By their coarse meshes of k-points, the list's energies can be several meV off.", "Started from a learned potential's guess instead, DFT relaxes the crystal into another form, with space group C2/m and 14.03 Å³ per atom, which is 4 meV per atom lower. That form has no moments.", "Two compounds that might be among its lowest competing phases, W₈O₂₁ (from the Materials Project, space group Pbam, with 116 atoms in its primitive cell) and W₂₅O₇₃ (from the Materials Project, space group P2/c, with 196 atoms in its primitive cell), went uncalculated, so the energy above the hull may be too low.", "The magnetic order is undecided, since the lowest states are too close to rank with confidence. One of them has opposed spins and no net moment, and the values are for another.", "No state is clearly lower than this one, of those found from 14 collinear starts. The list's distances and energies, per W, are from rougher runs with fewer k-points, on the structure relaxed from parallel spins. With the full k-points, and relaxed only where that promised a gain, the best other state lies 0.1 meV per W lower. That is so slight that parallel spins are shown by convention. The gap depends on the order: in r²SCAN+U and on the same k-points, another state, with opposed spins and no net moment, has a gap that is 0.14 eV wider. The list leaves out further states, from +9.7 up.", "The electrons with a U may settle in several states, and this is the lowest that a search found in this cell.", "A U works against bonds between atoms of Mo or W, and favours moments in their place: in our tests with r²SCAN, it removed the pairs of MoO₂'s measured structure, and took the real La₂Mo₂O₇ from 9 to 67 meV per atom above the hull. Here such atoms have moments and lie near enough to bond, so those moments, the structure and any gap may be false, and the crystal may seem more stable than it is."]}}